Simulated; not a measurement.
{"material": "P4/mmm CoPt(001) on Im-3m Na(100)", "family": "joints between two conductors", "design": {"substrate": "Na", "film": "CoPt", "fit": 1}, "method": "One abrupt interface between two stoichiometric slabs in vacuum, at 0 K, with the film strained to the substrate. Indices are on the axes of each space group's standard setting. Each crystal was relaxed beforehand in r²SCAN+rVV10 in VASP. The learned potential PET-MAD ranked its faces and endings, and with D3 chose the arrangement, and but for magnetic metals and some other magnets set the film's thinning and inner displacements and each slab's far face, which DFT holds as they are. r²SCAN+rVV10 in our DFT code (PAW, 480 eV, dipole correction) relaxed up to 6 Å on each side of the interface, and the same atoms of each slab alone, for up to three pairs of endings. The values are those of the pair with the highest work of separation less the cost of its two cuts, which is the potential's less what the bare slabs gain in DFT.", "check_against_measurements": {"summary": "The works were compared with published values for 30 pairs. The 6 pairs of solid elements, whose values rest on estimated surface energies, were 0.27 J/m² off (root mean square), but the 24 of a metal on a carbide, nitride or boride, mostly measured as liquid drops and then raised by 28% (the median by which the solid metals' calculated surface energies exceed their liquids' measured surface tensions), were 1.3 J/m² too high on average, and their differences hardly beat predicting none (1.15 against 1.26 J/m²). The work functions of 41 faces, nearly all of elements, were 0.31 eV off, and 0.11 eV too low on average. Works between other compounds, and the distance, are unchecked. About a fifth of the library was added after this comparison: most of its magnets, ordered alloys and semimetals, every crystal of over 24 atoms, and those with Pr, Nd or a noble gas.", "properties": {"work of separation": {"bar": "missed, with an error in a change of 1.18 J/m², against a bar of 0.45 and 1.44 for predicting no change", "least_change_taken_as_resolved": "1.45 J/m²"}, "contact potential": {"bar": "missed, with an error in a change of 0.41 eV, against a bar of 0.30 and 0.82 for predicting no change", "least_change_taken_as_resolved": "0.45 eV"}}}, "warnings": ["Nothing tests how far the two crystals would react in time, or whether this interface could be grown. Other faces, endings or oxygen contents can give very different values."], "caution": "Some of these results are doubtful; see the notes after them.", "substrate": {"formula": "Na", "space_group": "Im-3m", "lattice_lengths_A": [4.183, 4.183, 4.183], "face": "(100)", "cells_in_the_ending": 1, "outer_planes_before_relaxing": "Na, Na at 2.1 Å", "bare_work_function_eV": 2.68}, "film": {"formula": "CoPt", "space_group": "P4/mmm", "lattice_lengths_A": [2.672, 2.672, 3.711], "face": "(001)", "cells_in_the_ending": 1, "outer_planes_before_relaxing": "Pt, Co at 1.9 Å", "on_the_relaxed_bare_face": "each element's outermost atom lies at a depth of 0.0 Å for Pt and 1.8 Å for Co", "note": "The lattice lengths are the unstrained crystal's, and the bare levels the strained film's.", "bare_work_function_eV": 5.23}, "fit": "5 cells of CoPt(001) on 2 of Na(100), with [2-10] along [01-1], in 35.0 Å² and 52 atoms; the film is strained by −1.0% and −1.0% in the plane and +1.1% along its normal", "values": {"work_of_separation_J_per_m2": 1.81, "shortest_distance_across_A": 2.82, "contact_potential_eV": 2.55}, "standard_errors": {}, "definitions": {"work_of_separation_J_per_m2": "The energy to part the interface into two relaxed slabs, with the film still strained.", "shortest_distance_across_A": "The shortest distance between an atom of the substrate and one of the film.", "contact_potential_eV": "The film's work function less the substrate's, on the bare faces that join."}, "search": ["the learned potential PET-MAD, with D3's dispersion, relaxed 32 placings of 2 pairs of endings, and has a work of separation of 2.19 J/m² for this one", "CoPt ends, before relaxing and in one cell of its face, in Pt, Co at 1.9 Å", "the potential has no spin, and was given Ni in place of Co", "in the search, ferromagnetic CoPt kept its bulk's structure throughout"], "other_endings": ["in the same DFT with CoPt ending in Co, Pt at 1.9 Å, which ranks 0.63 J/m² behind: contact potential +1.85 eV and work of separation 1.23 J/m², with a bare work function of 4.53 eV for CoPt and Co–Na nearest across (its joined cell's furthest atom, of Na, moved 1.42 Å; less sure, for a rearranged joined cell)"], "bonding": "shortest distance across 2.82 Å (Pt–Na, the film's atom first); contacts within 1.17 times their covalent radii and 0.7 Å of both atoms' shortest: Pt–Na 40.0 per nm² at 2.82–3.40 Å", "structure": {"cell_A": [[4.183, 4.183, 0.0], [-4.183, 4.183, 0.0], [0.0, 0.0, 38.4]], "symbols": "Na Na Na Na Na Na Na Na Na Na Na Na Co Pt Co Pt Co Pt Co Pt Co Pt Co Pt Co Pt Co Pt Co Pt Co Pt Co Pt Co Pt Co Pt Co Pt Co Pt Co Pt Co Pt Co Pt Co Pt Co Pt", "substrate_atoms": 12, "positions_from_the_learned_potential_A": [[2.1, 2.1, 6.79], [0.0, 0.0, 8.94], [-2.09, 6.28, 11.01], [0.02, 8.33, 13.03], [1.42, 2.64, 16.08], [-3.77, 3.83, 16.31], [-2.09, 2.1, 6.79], [0.0, 4.19, 8.94], [-2.09, 2.09, 11.01], [0.0, 4.18, 12.99], [-1.6, 1.93, 15.95], [-0.46, 5.12, 16.24], [2.08, 4.57, 31.61], [-1.26, 7.08, 29.74], [2.08, 4.57, 27.86], [-1.26, 7.08, 25.99], [2.08, 4.57, 24.11], [-1.26, 7.08, 22.24], [2.08, 4.57, 20.36], [-1.26, 7.08, 18.48], [0.41, 7.92, 31.61], [1.25, 6.24, 29.74], [0.41, 7.92, 27.86], [1.25, 6.24, 25.99], [0.41, 7.92, 24.11], [1.25, 6.24, 22.24], [0.41, 7.92, 20.36], [1.25, 6.24, 18.48], [1.25, 2.06, 31.61], [-2.1, 4.57, 29.74], [1.25, 2.06, 27.86], [-2.1, 4.57, 25.99], [1.25, 2.06, 24.11], [-2.1, 4.57, 22.24], [1.25, 2.06, 20.36], [-2.1, 4.57, 18.48], [-0.43, 5.41, 31.61], [0.41, 3.73, 29.74], [-0.43, 5.41, 27.86], [0.41, 3.73, 25.99], [-0.43, 5.41, 24.11], [0.41, 3.73, 22.24], [-0.43, 5.41, 20.36], [0.41, 3.73, 18.48], [-1.26, 2.9, 31.61], [-0.43, 1.22, 29.74], [-1.26, 2.9, 27.86], [-0.43, 1.22, 25.99], [-1.26, 2.9, 24.11], [-0.43, 1.22, 22.24], [-1.26, 2.9, 20.36], [-0.43, 1.22, 18.48]], "relaxed_positions_A": [[2.1, 2.1, 6.79], [0.0, 0.0, 8.94], [-2.09, 6.28, 11.01], [0.01, 8.34, 13.09], [1.43, 2.65, 16.08], [-3.77, 3.84, 16.32], [-2.09, 2.1, 6.79], [0.0, 4.19, 8.94], [-2.09, 2.09, 11.01], [-0.0, 4.18, 13.07], [-1.6, 1.92, 15.93], [-0.46, 5.11, 16.26], [2.08, 4.57, 31.59], [-1.26, 7.08, 29.72], [2.08, 4.57, 27.84], [-1.26, 7.08, 25.97], [2.08, 4.57, 24.09], [-1.26, 7.08, 22.23], [2.09, 4.57, 20.34], [-1.26, 7.08, 18.53], [0.41, 7.92, 31.59], [1.25, 6.24, 29.72], [0.41, 7.92, 27.84], [1.25, 6.24, 25.97], [0.41, 7.92, 24.09], [1.25, 6.24, 22.23], [0.41, 7.92, 20.33], [1.25, 6.23, 18.52], [1.25, 2.06, 31.59], [-2.1, 4.57, 29.72], [1.25, 2.06, 27.84], [-2.1, 4.57, 25.97], [1.25, 2.06, 24.09], [-2.1, 4.57, 22.23], [1.25, 2.05, 20.34], [-2.1, 4.57, 18.53], [-0.43, 5.41, 31.59], [0.41, 3.73, 29.72], [-0.43, 5.41, 27.84], [0.41, 3.73, 25.97], [-0.43, 5.41, 24.09], [0.41, 3.73, 22.22], [-0.43, 5.41, 20.34], [0.41, 3.73, 18.56], [-1.26, 2.9, 31.59], [-0.43, 1.22, 29.72], [-1.26, 2.9, 27.84], [-0.43, 1.22, 25.97], [-1.26, 2.9, 24.09], [-0.42, 1.22, 22.22], [-1.27, 2.9, 20.34], [-0.43, 1.24, 18.53]], "largest_force_eV_per_A": 0.045}, "notes_on_the_results": {"warnings": ["The joined cell has rearranged, moving an atom of Na in Na by 1.5 Å, and another search could end elsewhere."]}, "run_times": ["structure search with the learned potential PET-MAD and D3 (52 atoms): 81 s on 16 vCPUs (AMD EPYC).", "r²SCAN+rVV10 relaxation of a slab in our DFT code, 5 runs (12 to 52 atoms): 43 to 1,010 s each on 16 vCPUs (Intel Xeon).", "r²SCAN+rVV10 single point of a slab in our DFT code, 5 runs (12 to 52 atoms): 19 to 611 s each on 16 vCPUs (Intel Xeon)."]}